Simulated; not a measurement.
{"formula": "ZrSi2", "space_group": "Cmcm", "property": "dilute substitutional solute", "of": {"solute": "Bi"}, "method": {"name": "r²SCAN supercell, relaxed in a fixed cell and corrected for its strain", "program": "dft", "known_error": "In pure non-magnetic metals, plain r²SCAN missed 22 measured heats of solution by 0.13 eV on average and up to 0.5, 32 changes of volume by 0.6 Å³ and up to 3.8, with transition metals' the worst, and 18 bindings with a vacancy by 0.07 eV and up to 0.2, and all three heats at saturation were 0.3 to 0.7 eV too high; no compound was checked."}, "notes": ["One atom of Bi took the place of one of Si or Zr in a supercell of 54 atoms that repeats every 9.3 Å, and the atoms were relaxed in the fixed cell. Each of three unlike sites was calculated.", "No site between the atoms was calculated. Each relaxation kept its starting symmetry, so a lower form with less would have been missed. Zero-point motion and the entropy of vibrations are left out.", "An element's sites are numbered in the order in which the structure lists them."], "caution": "Some of these results are doubtful; see the notes after them.", "values": {"replaces": "Si", "site": ["Si", "4c", 0, 0.7497, 0.25], "heat_of_solution_from_its_element_eV": 1.79, "chemical_potential_of_the_replaced_atom_for_that_heat_from_its_element_eV": -0.01, "heat_of_solution_at_saturation_eV": 1.79, "change_of_volume_Å3_per_solute_atom": 14.2}, "structure": {"cell": {"a": 3.687, "b": 14.87, "c": 3.666}, "sites": [["Zr", "4c", 0, 0.1059, 0.25], ["Si", "4c", 0, 0.4483, 0.25], ["Si", "4c", 0, 0.7497, 0.25]], "relaxed_in": "r²SCAN", "starting_structure": "a measured one from the Crystallography Open Database"}, "ground_state": {"method": "r²SCAN", "program": "dft", "energy_above_hull_meV_per_atom": 0, "magnetic_order": "none"}, "notes_on_the_results": {"notes": ["Its heat of solution on Si2 is 1.79 eV, counted from rhombohedral Bi (space group R-3m). That is for the growth of the host that favours the solute most, with a chemical potential, counted from the element at 0 K, of −0.01 eV for Si, in equilibrium with solid ZrSi from the Materials Project. It would be 2.75 eV on Si1 and 3.85 eV on Zr, in the growth that favours each. None of the compounds of Bi that were calculated would form first in that growth, so the heat at saturation is the same. The higher that is, the less dissolves.", "Relaxing moves the nearest atoms: 4 Si by 0.18 Å outwards on average; 4 Zr by 0.08 Å outwards on average. By the cell's stress and the host's bulk modulus, each atom of Bi would swell the crystal by 14.2 Å³, or 85% of a mean atom's volume. For the fixed cell's strain, 0.06 eV has been taken off its energy there. For so large a misfit, larger cells changed the heats by up to 0.2 eV in our tests. No moment was put on the solute."]}, "run_times": {"this_property": ["Choice of a supercell: 2 s on 16 vCPUs (Intel Xeon).", "r²SCAN single point, 3 runs (6 atoms, 1,728 k-points): 17 to 21 s each on 4 vCPUs (AMD EPYC), summing to 55 s.", "r²SCAN single point, 6 runs (54 atoms): from 32 s (16 k-points, spin-polarised) to 1.7 min (192 k-points) on 16 vCPUs (AMD EPYC), summing to 6.5 min.", "r²SCAN relaxation in a fixed cell, 6 runs (54 atoms, 16 k-points): from 19 s (4 steps) to 38 s (6 steps) on 16 vCPUs, summing to 2.7 min.", "Together these used 2.5 vCPU-hours.", "Its runs, timed or not, include those on the perfect crystal, but not any shared ones behind its elements' energies and its competing phases."]}}